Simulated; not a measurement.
{"formula": "La2AgZn3Ge4", "space_group": "P-4m2", "property": "plasma frequency and Fermi velocity", "method": {"name": "r²SCAN", "program": "The DFT code and BoltzTraP2 26.3.1", "known_error": "In our tests on 28 metals, its plasma frequencies missed the measured ones by 13% in the median and were mostly too high, most of all in the magnets Fe and FeSn, at 1.7 and 2.6 times the measured."}, "notes": ["BoltzTraP2 interpolated the bands from 252 irreducible k-points. The sums over the Fermi surface are at 300 K, without spin–orbit coupling. The plasma frequency is Drude's, unscreened. All electrons are taken to have one mean free path λ, which isn't calculated. Correlations that make electrons heavier are left out."], "structure": {"cell": {"a": 4.412, "c": 10.34}, "sites": [["La", "2g", 0, 0.5, 0.2541], ["Ag", "1a", 0, 0, 0], ["Zn", "1b", 0.5, 0.5, 0], ["Zn", "2g", 0, 0.5, 0.6249], ["Ge", "1c", 0.5, 0.5, 0.5], ["Ge", "1d", 0, 0, 0.5], ["Ge", "2g", 0, 0.5, 0.8595]], "relaxed_in": "r²SCAN", "starting_structure": "a calculated one from the Alexandria database"}, "values": {"plasma_frequency_eV": 4.43, "rms_fermi_velocity_1e5_m_per_s": 9.81, "resistivity_times_mean_free_path_1e-16_ohm_m2": 26.8, "lowest_plasma_frequency_eV": 1.63, "highest_plasma_frequency_eV": 5.3, "resistivity_times_mean_free_path_along_best_axis_1e-16_ohm_m2": 19.3, "resistivity_times_mean_free_path_along_worst_axis_1e-16_ohm_m2": 124}, "ground_state": {"method": "r²SCAN", "program": "dft", "energy_above_hull_meV_per_atom": 13, "magnetic_order": "none"}, "notes_on_the_results": {"notes": ["The plasma frequency is 5.30 eV in the ab plane and 1.63 along c, with a root mean square of 4.43. On their own k-mesh, these sums have 0.16 states per eV and atom at the Fermi level.", "The resistivity times λ is 19.3 × 10⁻¹⁶ Ω m² in the ab plane and 124 along c, with a harmonic mean of 26.8."]}, "run_times": {"this_property": ["r²SCAN single point with band energies (10 atoms, 256 k-points, bands at 50 k-points): 25 s on 4 vCPUs (AMD EPYC).", "r²SCAN single point with band energies, 4 runs (10 atoms, 256 k-points): from 14 s (bands at 115 k-points) to 35 s (bands at 320 k-points) on 16 vCPUs (AMD EPYC), summing to 1.7 min.", "BoltzTraP2, band interpolation and Boltzmann transport, 3 runs (10 atoms, 6 bands): from 6 s (50 irreducible k-points) to 6 s (252 irreducible k-points) on 4 vCPUs (AMD EPYC), summing to 18 s.", "Together these used 30 vCPU-minutes."]}}